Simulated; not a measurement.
{"formula": "Bi3SbS6", "space_group": "Cmc2_1", "property": "large polarons", "method": {"name": "r²SCAN+rVV10, by Fröhlich's model and Feynman's solution of it, from the band masses, the Born charges and the vibrations at Γ, with the response to a field in r²SCAN", "program": "dft", "known_error": "In our tests on six simple semiconductors and halides, the electrons' coupling lay within 20% of the value that follows from measurements in five (listed by Devreese, arXiv:cond-mat/0004497) and was half of it in CuCl (whose measured phonon we took from memory), and holes, edges of d or f bands and compounds of Pb, Bi or Po weren't tested."}, "notes": ["Spin–orbit coupling is left out. Where an edge is made of the levels of Bi or Sb, other than s levels, it can change that carrier's mass severalfold, and the other values change with the mass.", "Masses are in electron masses, at the polar phonons' energy from each band edge, and α is the Fröhlich coupling. The model leaves out short-range forces, which can trap a carrier whatever its α.", "Here k is in the reciprocal vectors of the cell that is given.", "The remaining notes are on the crystal's structure and ground state.", "Without spin–orbit coupling, the gap in r²SCAN+rVV10 of a compound of Pb, Bi or Po can be far wider than the real one, as it is in PbTe and Bi₂Te₃.", "With spin–orbit coupling a gap in r²SCAN+rVV10 is usually too narrow, so it needn't be nearer the real one than the gap without."], "caution": "Some of these results are doubtful; see the notes after them.", "structure": {"cell": {"a": 10.913, "b": 13.848, "c": 6.943}, "sites": [["Bi", "4a", 0, 0.1066, 0], ["Bi", "8b", 0.1926, 0.39, 0.0268], ["Sb", "4a", 0, 0.3297, 0.5851], ["S", "4a", 0, 0.2652, 0.2098], ["S", "4a", 0, 0.476, 0.8389], ["S", "8b", 0.1613, 0.2376, 0.7574], ["S", "8b", 0.1724, 0.0297, 0.2379]], "relaxed_in": "r²SCAN+rVV10", "starting_structure": "a calculated one from the Alexandria database"}, "values": {"electron_frohlich_coupling": null, "electron_polaron_binding_meV": null, "electron_polaron_mass_m_e": null, "hole_frohlich_coupling": null, "hole_polaron_binding_meV": null, "hole_polaron_mass_m_e": null, "mean_longitudinal_polar_phonon_meV": null}, "ground_state": {"method": "r²SCAN+rVV10", "program": "dft", "energy_above_hull_meV_per_atom": 92, "magnetic_order": "none"}, "notes_on_the_results": {"notes": ["A vibration at Γ is imaginary, at 39i cm⁻¹, so the crystal would distort. That vibration's kinetic energy is 55% Sb, 29% S and 16% Bi.", "ε∞ is 11.84. What follows is for the undistorted crystal, and leaves out any vibration that stays imaginary with the long wave's own field. By the others, 1/ε∞ − 1/ε₀, as a mean over directions, is 0.0634. The longitudinal polar modes that screen most lie between 18 and 39 meV. Of all this, only ε∞ counts as a value.", "Electrons, at a point near k = (0.65, 0, 0.42): the conductivity mass is 0.66, and α uses ⟨√m⟩² = 0.70. Summed over the polar modes, α is 1.22, and with a mean phonon of 27 meV the length √(ħ/2mω) is 14.2 Å. The polaron is bound by 33.3 meV, and its mass is 0.84. By direction and band, the masses run from about 0.44 to 1.4 or more, so one mass stands for them only roughly. Another valley at a point near k = (0, 0.06, 0), 0.12 eV further from the gap, is left out. None of these numbers for the electrons counts as a value, since the crystal would distort.", "Holes, at the zone-boundary point k = (0.5, 0.5, 0): the conductivity mass is 0.97, and α uses ⟨√m⟩² = 1.1. Summed over the polar modes, α is 1.53, and with a mean phonon of 27 meV the length √(ħ/2mω) is 11.3 Å. The polaron is bound by 42.4 meV, and its mass is 1.4. With the band's anisotropy, the coupling is taken to add to the polaron's mass as α = 1.77 would in a round band. By direction and band, the masses run from about 0.51 to 2.1 or more, so one mass stands for them only roughly. None of these numbers for the holes counts as a value, since the crystal would distort.", "With so narrow a calculated gap, ε∞ and a light band's mass can be far off, and the polarons' values with them.", "The remaining notes are on the crystal's structure and ground state.", "Another structure of this formula, one from Alexandria in space group P2_1/m, lies 60 meV per atom below the crystal."]}, "run_times": {"this_property": ["r²SCAN+rVV10 finite-difference Γ-point phonons with their ground state (20 atoms, 36 k-points): 3.4 min on 16 vCPUs (Intel Xeon).", "r²SCAN DFPT permittivity and Born charges with their ground state (20 atoms, 36 k-points, further k-points of its own for the field's response): 99 s on 16 vCPUs (Intel Xeon).", "r²SCAN+rVV10 single point with band energies, 3 runs (20 atoms, 24 k-points): from 6 s (bands at 11 k-points) to 26 s (bands at 196 k-points) on 16 vCPUs (AMD EPYC), summing to 52 s.", "r²SCAN+rVV10 single point with band energies, 2 runs (20 atoms, 24 k-points, bands at 4 k-points): 11 s each on 4 vCPUs (AMD EPYC).", "Together these used 96 vCPU-minutes."]}}